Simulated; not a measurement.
{"reaction": "W(NtBu)2(NMe2)2 + SiH4 → W(NtBu)2H(NMe2) + SiH3(NMe2)", "what": "Exchange of NMe2 in bis(tert-butylimido)bis(dimethylamido)tungsten (BTBMW) with SiH4, giving the hydride and SiH3–NMe2, in the gas", "ligands": {"NtBu": "tert-butylimido", "NMe2": "dimethylamido"}, "about": "Each species is calculated as one uncharged molecule in vacuum, in its lowest form found, whatever its form in a real solid, liquid or vapour. Molecules are chosen to fill series, and some have never been made.", "series": ["Exchange of NMe2 in W(NtBu)2(NMe2)2 with a co-reactant, in the gas"], "method": {"program": "The DFT code, in Gaussian basis sets, with all electrons and scalar relativity (X2C).", "structures": "Shapes, conformers and spins were searched with the learned potential OrbMol-v2. The lowest few of each spin were then relaxed in PBE0-D3(BJ), which also gave the harmonic vibrations. That used x2c-TZVPPall on C and H, and the energies' basis on other atoms.", "energies": "Single points on those structures, each with a search for lower electronic states, in x2c-TZVPPall (quadruple zeta from K on) with added diffuse functions, and with no counterpoise correction. Open shells are unrestricted, and so is a singlet where that lowers it. Each species has the spin that is lowest in ωB97M-V, which is the main method. ωB97M(2) is a double hybrid.", "thermal_terms": "An ideal gas at 1 bar, of rigid rotors with PBE0-D3(BJ)'s unscaled harmonic vibrations. The entropy of modes under about 100 cm⁻¹ is damped by Grimme's formula. Only one conformer counts, so entropies and free energies of floppy molecules are rough. All the methods share these terms, and the spin–orbit shift.", "charges_and_bond_orders": "Intrinsic charges and spin populations come from the DFT code's own form of intrinsic atomic orbitals, and bond orders are Wiberg–Mayer indices in similar orbitals.", "spin_orbit_coupling": "Its shift is that of self-consistent two-component PBE0, in a triple-zeta basis with spin–orbit core potentials on heavy atoms. A light degenerate radical has its first-order lowering instead, and a free F, Cl or Br atom has its hydride's shift plus that lowering (an atom's from the DFT code's built-in PBE atom)."}, "check_against_measurements": "This reaction counts as unchecked, as the check had too few cases like it. On 30 measured exchange enthalpies (nearly all the mean, per ligand, of replacing all of a centre's halides, methyls or hydrides with HF or water), ωB97M-V is off by a mean of 5 kJ/mol (11%), and passes the marks that were set beforehand.", "check_of_the_search": "Of 139 random reactions that were searched again, with 2.5 times the effort and other random starts, 0 of 263 species and 2 of 32 saddles came out over 4 kJ/mol lower. The largest fall in a barrier was 41 kJ/mol (13%). The reaction enthalpies moved by a mean of 0.1 kJ/mol (0.04%). That leaves out 1 whose repeat hadn't ended.", "products_less_reactants": {"enthalpy_at_298_K_kJ_per_mol": {"ωB97M-V": 14.9, "PBE0-D3(BJ)": 23.9, "r²SCAN-D4": 27.1, "ωB97M(2)": 21.8}, "agreement": "The 4 values agree on its sign. They span 12 kJ/mol, or 82% of ωB97M-V's.", "its_parts_kJ_per_mol": {"ωB97M-V electronic energy": 13.5, "spin–orbit shift": -0.3, "PBE0-D3(BJ) zero-point energy": 5.5, "heating to 298 K": -3.8}, "PBE0-D3(BJ)_entropy_at_298_K_J_per_mol_K": 34, "ωB97M-V_Gibbs_energy_at_1_bar_kJ_per_mol": {"298 K": 5, "500 K": -4, "700 K": -13}, "D3(BJ)_dispersion's_part_of_PBE0's_value_kJ_per_mol": 11.9}, "barrier": {"path": "One step, in the reactant's spin, in which one molecule of silane passes a hydrogen to the centre and takes the ligand, through a four-membered ring. No other mechanism was searched, and one may be faster.", "search": "It's the lowest found in 128 tries with the learned potential OrbMol-v2, refined in PBE0-D3(BJ). It was followed downhill to both sides in PBE0-D3(BJ) too.", "check_against_measurements": "This kind of step is unchecked, as the check had no such case. A check on 9 measured activation energies (of β-hydride elimination from alkyls of B, Al and Ga, and of the decay of SiH4, Si2H6 and GeH4) missed its marks, as only 5 gave a saddle in PBE0. With ωB97M-V added for such saddles, 9 of the same cases give one, and ωB97M-V is off by a mean of 10 kJ/mol (6.3%), and most on Si2H6, whose saddle lies under its products. Its changes between like molecules are 83% off, and too few are clear for a verdict.", "from_the_separate_reactants_to_the_saddle_without_tunnelling": {"enthalpy_at_298_K_kJ_per_mol": {"ωB97M-V": 51.0, "PBE0-D3(BJ)": 41.9, "r²SCAN-D4": 46.0, "ωB97M(2)": 44.9}, "agreement": "The 4 values agree on its sign. They span 9 kJ/mol, or 18% of ωB97M-V's.", "its_parts_kJ_per_mol": {"ωB97M-V electronic energy": 46.4, "spin–orbit shift": 0.3, "PBE0-D3(BJ) zero-point energy": 10.1, "heating to 298 K": -5.9}, "PBE0-D3(BJ)_entropy_at_298_K_J_per_mol_K": -181, "ωB97M-V_Gibbs_energy_at_1_bar_kJ_per_mol": {"298 K": 105, "500 K": 141, "700 K": 177}, "D3(BJ)_dispersion's_part_of_PBE0's_value_kJ_per_mol": -29.5}, "saddle_in_PBE0-D3(BJ)": {"imaginary_wavenumber_cm⁻¹": 204, "breaking": [{"bond": "Si–H", "length_Å": 1.676, "order": 0.47}, {"bond": "W–N", "length_Å": 2.208, "order": 0.43}], "forming": [{"bond": "W–H", "length_Å": 1.903, "order": 0.28}, {"bond": "N–Si", "length_Å": 1.924, "order": 0.5}], "moving_hydrogen's_intrinsic_charge_e": -0.23, "centre's_intrinsic_charge_e": 1.39, "atoms_Å": "W 0.000 0.000 0.000; C 2.049 2.482 1.931; C 2.586 1.175 1.350; C 3.245 0.346 2.452; C 3.597 1.470 0.242; N 1.505 0.421 0.795; H 1.300 2.276 2.698; H 1.579 3.078 1.148; H 2.856 3.066 2.379; H 3.616 -0.597 2.047; H 4.084 0.888 2.895; H 2.524 0.123 3.240; H 3.125 2.049 -0.554; H 3.971 0.540 -0.189; H 4.443 2.038 0.635; C 0.199 3.228 -2.014; C -1.065 2.563 -1.472; C -1.666 3.405 -0.348; C -2.086 2.383 -2.595; N -0.735 1.273 -0.949; H 0.930 3.355 -1.214; H 0.649 2.611 -2.793; H -0.033 4.209 -2.434; H -2.554 2.920 0.058; H -0.945 3.525 0.462; H -1.946 4.394 -0.719; H -1.666 1.773 -3.397; H -2.375 3.350 -3.012; H -2.980 1.886 -2.215; C 1.637 -2.265 -1.153; N 0.532 -1.356 -1.329; C -0.133 -1.556 -2.592; H 2.340 -2.190 -1.995; H 2.179 -2.037 -0.236; H 1.302 -3.311 -1.105; H 0.580 -1.465 -3.424; H -0.920 -0.818 -2.734; H -0.585 -2.556 -2.662; C -0.657 -2.275 1.900; N -1.381 -1.445 0.938; C -2.210 -2.284 0.083; H -0.061 -1.649 2.567; H 0.015 -2.969 1.387; H -1.362 -2.853 2.509; H -2.711 -1.674 -0.668; H -2.975 -2.794 0.681; H -1.604 -3.039 -0.424; Si -2.351 -0.054 1.846; H -0.862 0.661 1.562; H -3.269 0.254 0.718; H -2.504 1.150 2.750; H -2.948 -1.079 2.784"}}, "rates": {"method": "Transition-state theory for this one path, with no tunnelling or recrossing, for a free precursor molecule in 100 Pa of the co-reactant. It's capped where the step or its reverse would outrun the collisions of hard spheres 5 Å across. It's the forward rate alone, in the high-pressure limit, so a small molecule at a reactor's pressure can be far slower, and a surface far faster. The rates aren't checked against measurements, and an error of 10 kJ/mol changes one 8-fold at 300 °C. The methods share their entropies, whose error can be tenfold too, and isn't in the spread.", "200 °C": {"log10_of_the_rate_per_s": {"ωB97M-V": -5.1, "PBE0-D3(BJ)": -4.1, "r²SCAN-D4": -4.5, "ωB97M(2)": -4.4}, "spread_across_methods_in_powers_of_ten": 1.0, "in_ωB97M-V": {"set_by": "the saddle", "ΔH_kJ_per_mol": 51, "log10_of_the_prefactor_of_exp(−ΔH/RT)_per_s": 0.5}}, "300 °C": {"log10_of_the_rate_per_s": {"ωB97M-V": -4.0, "PBE0-D3(BJ)": -3.2, "r²SCAN-D4": -3.5, "ωB97M(2)": -3.4}, "spread_across_methods_in_powers_of_ten": 0.8, "in_ωB97M-V": {"set_by": "the saddle", "ΔH_kJ_per_mol": 51, "log10_of_the_prefactor_of_exp(−ΔH/RT)_per_s": 0.7}}, "400 °C": {"log10_of_the_rate_per_s": {"ωB97M-V": -3.2, "PBE0-D3(BJ)": -2.5, "r²SCAN-D4": -2.8, "ωB97M(2)": -2.7}, "spread_across_methods_in_powers_of_ten": 0.7, "in_ωB97M-V": {"set_by": "the saddle", "ΔH_kJ_per_mol": 52, "log10_of_the_prefactor_of_exp(−ΔH/RT)_per_s": 0.8}}}, "species": [{"species": "W(NtBu)2(NMe2)2", "name": "bis(tert-butylimido)bis(dimethylamido)tungsten (BTBMW)", "formula": "C12H30N4W", "spin": "singlet", "starts_relaxed": {"by the learned potential": 48, "by DFT, until clearly higher": 2}, "in_PBE0-D3(BJ)": {"bonds_to_the_centre": [{"ligand": "NtBu", "count": 2, "distances_Å": {"W–N": 1.756}, "bond_order": 1.8, "relaxed_force_constant_N_per_m": 722, "ligand's_intrinsic_charge_e": -0.45}, {"ligand": "NMe2", "count": 2, "distances_Å": {"W–N": 1.961}, "bond_order": 0.89, "relaxed_force_constant_N_per_m": 376, "ligand's_intrinsic_charge_e": -0.29}], "angles_degrees": {"N–W–N": [107, 112, 116]}, "centre's_charge_e": {"intrinsic": 1.49, "Bader": 2.55}, "dipole_moment_D": 0.4, "highest_filled_level_eV": -5.62, "orbital_gap_eV": 5.31, "zero_point_energy_kJ_per_mol": 1094.8, "entropy_at_298_K_J_per_mol_K": 695, "strongest_harmonic_infrared_bands_[cm⁻¹,km/mol]": [[1008, 240], [1304, 482], [2980, 506], [3046, 164], [3129, 189]], "atoms_Å": "W 0.000 0.000 0.000; C 1.493 2.528 2.375; C 2.167 1.233 1.928; C 2.555 0.401 3.151; C 3.411 1.552 1.100; N 1.265 0.466 1.126; H 0.586 2.307 2.940; H 1.217 3.128 1.507; H 2.163 3.117 3.006; H 3.024 -0.534 2.841; H 3.257 0.948 3.785; H 1.669 0.161 3.742; H 3.137 2.134 0.218; H 3.892 0.632 0.765; H 4.131 2.126 1.688; C -0.203 3.460 -1.581; C -1.376 2.621 -1.078; C -2.001 3.277 0.153; C -2.425 2.484 -2.182; N -0.910 1.314 -0.729; H 0.555 3.554 -0.801; H 0.259 2.984 -2.448; H -0.535 4.460 -1.868; H -2.827 2.670 0.525; H -1.260 3.369 0.948; H -2.381 4.272 -0.090; H -1.991 2.006 -3.062; H -2.809 3.464 -2.475; H -3.261 1.874 -1.837; C 2.085 -1.734 -1.318; N 0.862 -0.980 -1.463; C 0.359 -1.026 -2.816; H 2.856 -1.365 -2.009; H 2.470 -1.651 -0.302; H 1.926 -2.798 -1.539; H 1.110 -0.649 -3.525; H -0.539 -0.420 -2.914; H 0.114 -2.055 -3.115; C -0.930 -1.903 2.150; N -1.274 -1.114 0.990; C -2.674 -1.231 0.655; H 0.119 -1.769 2.410; H -1.106 -2.972 1.970; H -1.540 -1.610 3.016; H -2.921 -0.597 -0.194; H -3.305 -0.933 1.504; H -2.937 -2.267 0.399"}}, {"species": "SiH4", "name": "silane", "formula": "H4Si", "smiles": "[SiH4]", "spin": "singlet"}, {"species": "W(NtBu)2H(NMe2)", "name": "bis(tert-butylimido)(dimethylamido)hydridotungsten", "formula": "C10H25N3W", "spin": "singlet", "starts_relaxed": {"by the learned potential": 40, "by DFT, until clearly higher": 2}, "in_PBE0-D3(BJ)": {"bonds_to_the_centre": [{"ligand": "NtBu", "count": 2, "distances_Å": {"W–N": 1.751}, "bond_order": 1.84, "relaxed_force_constant_N_per_m": 735, "ligand's_intrinsic_charge_e": -0.42}, {"ligand": "H", "count": 1, "distances_Å": {"W–H": 1.721}, "bond_order": 0.78, "relaxed_force_constant_N_per_m": 221, "ligand's_intrinsic_charge_e": -0.26}, {"ligand": "NMe2", "count": 1, "distances_Å": {"W–N": 1.945}, "bond_order": 0.98, "relaxed_force_constant_N_per_m": 390, "ligand's_intrinsic_charge_e": -0.22}], "angles_degrees": {"H–W–N": [102, 109], "N–W–N": [113, 116]}, "centre's_charge_e": {"intrinsic": 1.32, "Bader": 2.35}, "dipole_moment_D": 2.11, "highest_filled_level_eV": -6.69, "orbital_gap_eV": 5.93, "zero_point_energy_kJ_per_mol": 900.4, "entropy_at_298_K_J_per_mol_K": 607, "strongest_harmonic_infrared_bands_[cm⁻¹,km/mol]": [[1013, 140], [1303, 475], [3002, 179], [3048, 164], [3134, 214]], "atoms_Å": "W 0.000 0.000 0.000; C -3.483 -1.265 -0.986; C -2.673 -0.152 -1.649; C -2.202 -0.597 -3.032; C -3.525 1.111 -1.770; N -1.536 0.143 -0.829; H -2.878 -2.167 -0.886; H -3.809 -0.957 0.009; H -4.367 -1.502 -1.583; H -1.589 -1.496 -2.951; H -1.600 0.185 -3.495; H -3.054 -0.813 -3.681; H -3.864 1.436 -0.785; H -4.401 0.927 -2.396; H -2.943 1.919 -2.215; C 0.000 -3.684 -0.788; C 1.245 -2.803 -0.706; C 1.889 -2.680 -2.086; C 2.242 -3.401 0.286; N 0.875 -1.495 -0.254; H -0.713 -3.264 -1.498; H 0.264 -4.692 -1.113; H -0.485 -3.749 0.188; H 1.181 -2.250 -2.795; H 2.763 -2.029 -2.039; H 2.202 -3.660 -2.452; H 3.125 -2.765 0.364; H 2.558 -4.396 -0.035; H 1.789 -3.484 1.276; H 0.979 1.140 -0.840; C -1.171 1.309 2.436; N -0.103 0.507 1.875; C 0.767 -0.024 2.905; H -1.827 1.679 1.651; H -0.759 2.168 2.978; H -1.769 0.722 3.146; H 0.199 -0.630 3.622; H 1.244 0.792 3.460; H 1.547 -0.645 2.466"}}, {"species": "SiH3(NMe2)", "name": "(dimethylamino)silane", "formula": "C2H9NSi", "spin": "singlet", "starts_relaxed": {"by the learned potential": 16, "by DFT, until clearly higher": 1}, "in_PBE0-D3(BJ)": {"bonds_to_the_centre": [{"ligand": "H", "count": 2, "distances_Å": {"Si–H": 1.485}, "bond_order": 0.95, "relaxed_force_constant_N_per_m": 281, "ligand's_intrinsic_charge_e": -0.14}, {"ligand": "H", "count": 1, "distances_Å": {"Si–H": 1.497}, "bond_order": 0.89, "relaxed_force_constant_N_per_m": 265, "ligand's_intrinsic_charge_e": -0.17}, {"ligand": "NMe2", "count": 1, "distances_Å": {"Si–N": 1.717}, "bond_order": 0.89, "relaxed_force_constant_N_per_m": 412, "ligand's_intrinsic_charge_e": -0.34}], "angles_degrees": {"H–Si–H": [107, 111], "H–Si–N": [108, 115]}, "centre's_charge_e": {"intrinsic": 0.79, "Bader": 2.82}, "dipole_moment_D": 0.99, "highest_filled_level_eV": -6.41, "orbital_gap_eV": 6.18, "zero_point_energy_kJ_per_mol": 281.1, "entropy_at_298_K_J_per_mol_K": 327, "strongest_harmonic_infrared_bands_[cm⁻¹,km/mol]": [[968, 325], [2151, 180], [2220, 212], [2979, 172], [3036, 86]], "atoms_Å": "Si 0.000 0.000 0.000; H 1.005 0.355 1.035; H -0.252 1.139 -0.920; H 0.577 -1.113 -0.817; C -2.717 -0.408 0.069; N -1.474 -0.368 0.800; C -1.480 -1.180 1.992; H -3.546 -0.082 0.707; H -2.961 -1.416 -0.300; H -2.676 0.263 -0.791; H -0.539 -1.070 2.533; H -1.625 -2.249 1.778; H -2.289 -0.866 2.663"}}], "run_times": ["search over shapes, conformers and spins, with the learned potential OrbMol-v2, 4 runs (5 to 47 atoms): 10 to 889 s each on 4 vCPUs (AMD EPYC, Intel Xeon).", "PBE0-D3(BJ) relaxations and vibrations, in the DFT code (47 atoms): 489 s on 32 vCPUs (AMD EPYC).", "single points in four functionals, with PBE0's charges and bond orders, in the DFT code, 2 runs (47 to 52 atoms): 166 to 387 s each on 32 vCPUs (AMD EPYC, Intel Xeon).", "PBE0-D3(BJ) relaxations and vibrations, in the DFT code, 2 runs (5 to 13 atoms): 10 to 25 s each on 4 vCPUs (AMD EPYC).", "single points in four functionals, with PBE0's charges and bond orders, in the DFT code, 2 runs (5 to 13 atoms): 12 to 33 s each on 4 vCPUs (AMD EPYC).", "PBE0-D3(BJ) relaxations and vibrations, in the DFT code (39 atoms): 508 s on 16 vCPUs (AMD EPYC).", "single points in four functionals, with PBE0's charges and bond orders, in the DFT code (39 atoms): 202 s on 16 vCPUs (AMD EPYC).", "PBE0 single points without and with spin–orbit coupling, in the DFT code, 3 runs (39 to 52 atoms): 21 to 57 s each on 16 vCPUs (AMD EPYC).", "PBE0 single points without and with spin–orbit coupling, in the DFT code, 2 runs (5 to 13 atoms): 2 to 5 s each on 4 vCPUs (AMD EPYC).", "search for the saddle point, with the learned potential OrbMol-v2, 2 runs (52 atoms): 5,505 to 5,661 s each on 4 vCPUs (AMD EPYC, Intel Xeon).", "PBE0-D3(BJ) saddle search and vibrations, in the DFT code (52 atoms): 2,675 s on 32 vCPUs (Intel Xeon)."]}